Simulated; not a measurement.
{"material": "Mo(110) on SnO₂(100) (rutile structure)", "family": "metal films on oxides and halides", "design": {"metal": "Mo(110)", "substrate": "SnO2(100)"}, "interface": "Mo(110) on SnO₂(100) (rutile structure)", "metal_structure": "bcc", "model": "A clean film on a clean face, at 0 K. It is strained to a common cell with at least six of its atoms to a layer, and never to a smaller one or a multiple of that, even where the two lattices match, so it usually meets the face at many different sites. The work of adhesion is the work to part them, or twice the metal's surface energy if that is less. The contact angle follows from it by the Young–Dupré equation.", "method": "r²SCAN+rVV10 with PAW at 450 eV, in the DFT code. The learned potential PET-MAD searched for the face's reconstruction and the film's placing, and DFT relaxed the lowest that it found, with the ceramic's lower half held and the film's outer layers rigid. There is no dipole correction. Each material's crystal and surface energy, and an insulator's band edges, were calculated once beforehand, and aren't among this design's timed runs.", "check_against_measurements": {"summary": "The work of adhesion was compared with published wetting, mostly read at second hand (Harding 1970, Ogino 1973, Li 1992, Gladkikh 2015, and others). Nearly all is of liquid drops, whose works were divided by 0.78, the median ratio of the liquids' measured tensions to the calculated surface energies. On 46 pairs, changes were 0.73 J/m² off, against 0.84 for predicting none, but changes of substrate alone were no better than predicting none, and Fe, Co and Ni on silica came out about 1 J/m² too low. So the least change is supported only for a change of metal. A single contact angle, fitted to all pairs, does better, at 0.60. Pairs that reacted in the laboratory were left out, though some are allowed here, such as Ti on MgO. The angle was not scored, and the height and the barrier are unchecked. Three pairs that were found later, on Y₂O₃ and BaTiO₃, were missed by 0.4 to 0.6 J/m², and leave those figures nearly as they are. Only 16 of the listed crystals were compared, so the rest are unchecked, as are films of Sb, Bi and compounds.", "properties": {"work of adhesion": {"bar": "missed, with an error in a change of 0.73 J/m² where at most 0.45 was allowed, and 73% of signs right where 80% were needed", "least_change_taken_as_resolved": "0.8 J/m²"}}, "failed": {"a work of adhesion's change between two substrates": "an error in a change of 0.68 J/m², against a bar of 0.45 and 0.60 for predicting no change"}}, "warnings": ["A barrier below about 1 eV may be no barrier at all, since r²SCAN's Fermi level stops near its own conduction edge, which lies up to 0.8 eV below HSE06's."], "caution": "Some of these results are doubtful; see the notes after them.", "work_of_adhesion_J_per_m2": 3.63, "work_to_part_J_per_m2": 3.63, "work_to_part_before_sides_relax_J_per_m2": 8.41, "work_to_part_by_PET_MAD_J_per_m2": 2.9, "contact_angle_degrees": 86, "metal_surface_energy_J_per_m2": 3.37, "ceramic_surface_energy_mean_of_both_faces_J_per_m2": 1.69, "first_layer_above_highest_ceramic_atom_angstrom": 1.26, "first_layer_to_nearest_ceramic_atom": {"Mo–O": {"least_angstrom": 1.96, "mean_angstrom": 2.06}, "Mo–Sn": {"least_angstrom": 2.73, "mean_angstrom": 3.11}}, "area_angstrom2": 60.7, "film_principal_strains": [0.0065, -0.041], "angle_as_laid_between_film_shortest_in_plane_bond_and_face_shortest_repeat_degrees": 36.6, "k_mesh": [3, 3, 1], "electron_barrier_with_HSE06_edges_eV": -0.64, "ceramic_HSE06_gap_on_its_mesh_eV": 2.92, "barrier_range_over_the_middle_atoms_eV": 0.25, "barrier_definition": "The bulk's HSE06 conduction edge, lined up on the electrostatic potential at the slab's middle atoms, less the slab's r²SCAN+rVV10 Fermi level. The range is the span of those atoms' line-ups. That span is between single sites of a thin, relaxed slab, and isn't the mean's error. In 101 test designs the innermost atoms alone moved the mean by at most about 0.25 eV.", "bulk_HSE06_and_r2SCAN_edges_seconds_on_16_CPUs": 33, "structure_relaxed_by_PET_MAD": {"cell_angstrom": [[-4.746, 6.395, 0.0], [-4.746, -6.395, 0.0], [0.0, 0.0, 28.675]], "elements": ["O", "O", "O", "O", "Sn", "Sn", "Sn", "Sn", "O", "O", "O", "O", "O", "O", "O", "O", "Sn", "Sn", "Sn", "Sn", "O", "O", "O", "O", "O", "O", "O", "O", "Sn", "Sn", "Sn", "Sn", "O", "O", "O", "O", "O", "O", "O", "O", "Sn", "Sn", "Sn", "Sn", "O", "O", "O", "O", "Mo", "Mo", "Mo", "Mo", "Mo", "Mo", "Mo", "Mo", "Mo", "Mo", "Mo", "Mo", "Mo", "Mo", "Mo", "Mo", "Mo", "Mo", "Mo", "Mo", "Mo", "Mo", "Mo", "Mo", "Mo", "Mo", "Mo", "Mo", "Mo", "Mo", "Mo", "Mo", "Mo", "Mo", "Mo", "Mo"], "positions_angstrom": [[-4.074, 4.796, 5.5], [-4.074, 1.599, 5.5], [-4.074, -4.796, 5.5], [-4.074, -1.598, 5.5], [-4.683, -3.197, 6.531], [-9.429, 0.0, 6.531], [-4.683, 0.0, 6.531], [-4.683, 3.198, 6.531], [-5.791, -1.598, 7.392], [-5.791, -4.796, 7.392], [-5.791, 1.599, 7.392], [-5.791, 4.796, 7.392], [-3.343, 3.198, 8.046], [-3.343, 0.0, 8.046], [-8.089, 0.0, 8.046], [-3.343, -3.197, 8.046], [-7.12, -1.599, 8.936], [-2.374, 1.599, 8.936], [-7.12, 1.599, 8.936], [-2.374, -1.599, 8.936], [-6.197, -3.197, 9.857], [-1.451, 0.0, 9.857], [-6.197, 0.0, 9.857], [-6.197, 3.197, 9.857], [-3.824, 4.785, 10.409], [-3.808, 1.602, 10.424], [-3.836, -4.793, 10.4], [-3.822, -1.597, 10.418], [-4.748, -3.201, 11.302], [-0.003, -0.003, 11.29], [-4.742, 0.001, 11.304], [-4.744, 3.196, 11.307], [-5.572, -1.608, 12.36], [-5.58, -4.8, 12.359], [-5.582, 1.596, 12.329], [-5.581, 4.8, 12.346], [-3.227, 3.196, 12.763], [-3.196, 0.01, 12.713], [-7.927, -0.009, 12.627], [-3.196, -3.201, 12.684], [-7.151, -1.574, 13.691], [-2.384, 1.599, 13.736], [-7.16, 1.579, 13.664], [-2.411, -1.595, 13.689], [-5.007, -3.261, 15.134], [0.602, 0.289, 15.22], [-4.59, 0.108, 15.159], [-5.458, 2.982, 15.175], [-11.58, -2.307, 16.357], [-14.3, -1.572, 16.279], [-10.182, -0.169, 16.599], [-12.663, 0.55, 16.523], [-15.374, 1.248, 16.312], [-13.229, -4.371, 16.343], [-11.192, 2.684, 16.49], [-13.659, 3.416, 16.586], [-12.271, 5.549, 16.363], [-11.141, -3.726, 18.678], [-13.75, -2.986, 18.635], [-9.555, -1.578, 18.695], [-12.236, -0.88, 18.695], [-14.849, -0.165, 18.633], [-7.96, 0.572, 18.676], [-10.595, 1.284, 18.697], [-13.256, 1.961, 18.694], [-11.616, 4.123, 18.688], [-11.663, -2.29, 20.952], [-14.3, -1.58, 20.952], [-10.081, -0.158, 20.952], [-12.718, 0.552, 20.952], [-15.354, 1.263, 20.952], [-13.245, -4.422, 20.952], [-11.136, 2.684, 20.952], [-13.772, 3.394, 20.952], [-12.19, 5.526, 20.952], [-11.136, -3.711, 23.175], [-13.772, -3.001, 23.175], [-9.554, -1.58, 23.175], [-12.19, -0.869, 23.175], [-14.827, -0.158, 23.175], [-7.972, 0.552, 23.175], [-10.608, 1.263, 23.175], [-13.245, 1.973, 23.175], [-11.663, 4.105, 23.175]]}, "structure_relaxed_by_DFT": {"cell_angstrom": [[-4.746, 6.395, 0.0], [-4.746, -6.395, 0.0], [0.0, 0.0, 28.675]], "elements": ["O", "O", "O", "O", "Sn", "Sn", "Sn", "Sn", "O", "O", "O", "O", "O", "O", "O", "O", "Sn", "Sn", "Sn", "Sn", "O", "O", "O", "O", "O", "O", "O", "O", "Sn", "Sn", "Sn", "Sn", "O", "O", "O", "O", "O", "O", "O", "O", "Sn", "Sn", "Sn", "Sn", "O", "O", "O", "O", "Mo", "Mo", "Mo", "Mo", "Mo", "Mo", "Mo", "Mo", "Mo", "Mo", "Mo", "Mo", "Mo", "Mo", "Mo", "Mo", "Mo", "Mo", "Mo", "Mo", "Mo", "Mo", "Mo", "Mo", "Mo", "Mo", "Mo", "Mo", "Mo", "Mo", "Mo", "Mo", "Mo", "Mo", "Mo", "Mo"], "positions_angstrom": [[-4.074, 4.796, 5.5], [-4.074, 1.599, 5.5], [-4.074, -4.796, 5.5], [-4.074, -1.598, 5.5], [-4.683, -3.197, 6.531], [-9.429, 0.0, 6.531], [-4.683, 0.0, 6.531], [-4.683, 3.198, 6.531], [-5.791, -1.598, 7.392], [-5.791, -4.796, 7.392], [-5.791, 1.599, 7.392], [-5.791, 4.796, 7.392], [-3.343, 3.198, 8.046], [-3.343, 0.0, 8.046], [-8.089, 0.0, 8.046], [-3.343, -3.197, 8.046], [-7.12, -1.599, 8.936], [-2.374, 1.599, 8.936], [-7.12, 1.599, 8.936], [-2.374, -1.599, 8.936], [-6.197, -3.197, 9.857], [-1.451, 0.0, 9.857], [-6.197, 0.0, 9.857], [-6.197, 3.197, 9.857], [-3.841, 4.779, 10.374], [-3.827, 1.598, 10.378], [-3.864, -4.804, 10.351], [-3.834, -1.604, 10.381], [-4.739, -3.214, 11.299], [0.001, -0.009, 11.296], [-4.735, -0.004, 11.296], [-4.735, 3.19, 11.311], [-5.557, -1.617, 12.34], [-5.578, -4.808, 12.355], [-5.572, 1.587, 12.308], [-5.576, 4.79, 12.34], [-3.194, 3.176, 12.723], [-3.167, 0.008, 12.651], [-7.894, -0.017, 12.567], [-3.167, -3.239, 12.627], [-7.138, -1.586, 13.68], [-2.382, 1.576, 13.738], [-7.151, 1.554, 13.664], [-2.44, -1.611, 13.663], [-5.015, -3.185, 15.061], [0.601, 0.382, 15.095], [-4.603, 0.111, 15.073], [-5.46, 2.998, 15.041], [-11.577, -2.278, 16.283], [-14.3, -1.526, 16.314], [-10.177, -0.128, 16.477], [-12.658, 0.595, 16.421], [-15.351, 1.3, 16.211], [-13.266, -4.338, 16.277], [-11.193, 2.74, 16.431], [-13.679, 3.465, 16.459], [-12.277, 5.609, 16.283], [-11.145, -3.669, 18.589], [-13.75, -2.951, 18.572], [-9.555, -1.537, 18.592], [-12.246, -0.823, 18.607], [-14.846, -0.116, 18.557], [-7.956, 0.597, 18.594], [-10.571, 1.316, 18.604], [-13.285, 2.009, 18.595], [-11.611, 4.146, 18.604], [-11.662, -2.25, 20.85], [-14.299, -1.54, 20.85], [-10.08, -0.119, 20.85], [-12.717, 0.592, 20.85], [-15.353, 1.302, 20.85], [-13.244, -4.382, 20.85], [-11.135, 2.723, 20.85], [-13.771, 3.434, 20.85], [-12.189, 5.566, 20.85], [-11.135, -3.672, 23.073], [-13.771, -2.961, 23.073], [-9.553, -1.54, 23.073], [-12.189, -0.829, 23.073], [-14.826, -0.119, 23.073], [-7.971, 0.592, 23.073], [-10.607, 1.302, 23.073], [-13.244, 2.013, 23.073], [-11.662, 4.144, 23.073]]}, "notes_on_the_results": {"known_limit": "The size of a negative barrier is unsure. Such a value says only that this method finds no barrier, with r²SCAN+rVV10's Fermi level above even HSE06's bulk conduction edge. Electrons can then enter the ceramic and bend its bands over 1 to 3 nm, so the value depends on the depth at which it's read, which here is the middle of a thin slab. On TiO₂ and titanates, and less so on NaTaO₃ and WO₃, a negative value may come more from the line-up than from bending, as it depends on which atoms place the edge. Which atoms place the edge correctly wasn't established.", "warnings": ["This interface has reacted: the film has pulled 3 O free of every bond to the ceramic. So these works are not those of an intact interface.", "The ceramic's highest atom, from which the height is taken, is one O that stands 0.35 Å higher than the top of the bare face. It needn't have risen alone.", "Relaxed from where they part, the two sides would give 4.17 J/m². The work to part is less, since a side lies lower when it's relaxed as it was first made."]}, "run_times": ["search of a film's placings with PET-MAD (84 atoms): 74 s on 16 vCPUs (AMD EPYC).", "r²SCAN+rVV10 relaxation of a slab, 6 runs (36 to 84 atoms): 31 to 430 s each on 16 vCPUs (AMD EPYC, Intel Xeon).", "r²SCAN+rVV10 levels of a slab (84 atoms): 38 s on 16 vCPUs (AMD EPYC)."]}